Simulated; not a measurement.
{"property": "core-level binding energies and their shifts (XPS)", "surface": "bare Mo(110)", "species": "MeSO3H (methanesulfonic acid), adsorbed whole. 2 of its O are each bonded to 1 Mo of the surface.", "structure_from": "r²SCAN+rVV10 in our DFT code relaxed it, after a search with a learned potential. It's the lowest structure found in which the adsorbate stays whole, but the search also met a lower product of a reaction. In that functional it lies at -1.19 eV from the clean slab and the free adsorbate.", "series": ["Core levels after adsorption of MeSO3H on the close-packed faces of bare metals, changing the metal", "Core levels after adsorption of MeSO3H on the metals, nitrides and oxides that meet in selective deposition, changing the surface"], "slab": "The slab was cut from the bulk crystal, with 4 atomic layers. The lowest 2 are held at the bulk's places. Here its cell has 64 Mo, C, S, 3 O and 4 H in all, on 1.12 nm², which makes 0.89 of the added species per nm².", "definition": "A binding energy is the energy that takes one electron out of that atom's core shell, with the other electrons relaxed and the nuclei held, as in the main line of an X-ray photoelectron spectrum (XPS). It counts from the Fermi level. For a shift from a gas, the clean face's work function is added. A shift is this line less the other, so that a positive one is a higher binding energy. Its initial-state part is the change in the depth of the shell's Kohn–Sham level without a hole, and its final-state part is the rest, which is negative where the hole is better screened. Satellites, multiplets and vibrations are left out.", "method": "Plane-wave PAW DFT in VASP 6.6.1, in r²SCAN, RPBE and PBEsol, all on that one structure, with a cutoff of 450 eV, real-space projectors, Gaussian smearing of 0.15 eV, a Γ-centred 3×3 mesh, and the Coulomb kernel cut off across the vacuum. The PAW files are Mo_sv, C, S_GW, O and H. Each energy is the difference of two self-consistent total energies, with and without the hole (ΔSCF). The hole is spherical and has no spin, and the rest of the core is frozen. The runs have no spin. The electron goes to the Fermi level. Our own classical correction, for a charge and its mirror image with the calculated dipole, takes out the repulsion of the hole's periodic images. Charges are Bader's, from critic2, and count the hole's own. They're only a rough guide to a shift, since a hole makes its atom's basin swell, and the border between two atoms of one element moves easily. So a species' gain of Bader electrons overstates what the hole draws from the slab, most of all where its atom is bonded to the surface. A bond here is a distance within about 0.4 Å of the sum of two covalent radii.", "scale": "The calculation gives only differences, so each functional is made to match one measured line of each element, which no shift depends on: O 1s at 539.9 eV in H2O gas (as given by Ozaki et al., 2016); S 2p3/2 at 170.2 eV in H2S gas (as given by Jolly, 1980); C 1s at 290.84 eV in CH4 gas (as given by Wang and Chong, 2025); Mo 3d5/2 at 227.9 eV from the Fermi level in molybdenum (as given by the X-Ray Data Booklet).", "known_errors": "Our lab check was on faces of metals, clean and with atoms or small molecules. r²SCAN missed 19 measured shifts of the substrate's own top atoms by 0.07 eV on average, or 20% of their mean size (RPBE by 0.06 eV and PBEsol by 0.06 eV), and by 0.1 at most, and had the right sign in 15 of the 15 of 0.2 eV or more. It missed 34 binding energies by 0.20 eV on average, or 0.05% (RPBE by 0.26 eV and PBEsol by 0.27 eV), and by 0.7 at most. In a change of those from one species or surface to another it missed by 0.29 eV, or 23% of the changes' mean size. That met our own marks. It had no case like this one, with such a species on this sort of substrate, so these values' errors may be larger. On the molecules by which we chose the PAW files, r²SCAN's shifts differed on average from those of all-electron PySCF, whose whole core relaxes, by 0.03 eV for O (2%; 8 molecules; 0.05 eV in the final-state part alone), 0.29 eV for S (6%; 6 molecules; 0.05 eV in the final-state part alone), 0.05 eV for C (1%; 10 molecules; 0.03 eV in the final-state part alone) and 0.17 eV for Mo (3%; 4 molecules; 0.04 eV in the final-state part alone). In tests on Al, Cu or Ru, a line moved by 0.02 eV on average and 0.07 at most with the holes twice as far apart, at the same coverage (6 holes, in PBEsol); by 0.01 eV on average and 0.02 at most with a finer k-mesh (6 holes, in PBEsol); by 0.04 eV on average and 0.14 at most with a cutoff of 600 eV and exact projectors (6 holes, in r²SCAN). At the top of a tall species the holes' distance moved one by 0.11 eV. No thicker slab of a metal was tested. No shift of a surface species from a free molecule was checked against measurements, and such a one also has the error of the face's vacuum level. The lines are for this coverage, and include the field of the species in the other cells. In three PBEsol tests outside metals, a quarter of the coverage moved a line by 0.14 to 0.37 eV, or 14 to 27% of the species' change to the vacuum level. A line also depends on its structure: bonds 0.02 Å shorter moved one molecule's Hf 4f by 0.22 eV.", "substrate": {"about": "Its own lines are of a hole in a supercell of 64 atoms of the bulk crystal, at the slab's calculated lattice. The scales' crystals have lattices of their own, so even a pure metal's line can differ a little from the one that sets its scale.", "binding_energy_eV": {"Mo 3d5/2": {"r²SCAN": 227.9, "RPBE": 227.9, "PBEsol": 227.9}}, "clean_face's_work_function_eV": {"r²SCAN": 4.63, "RPBE": 4.45, "PBEsol": 4.74}, "work_function_with_the_species_in_r²SCAN_eV": 3.23}, "lines": [{"line": "O 1s", "atom": "O1", "which_is": "O in MeSO3H, bonded to S, and to Mo of the surface", "atoms_like_it_with_itself": 2, "bond_lengths_ang": {"S": [1.46], "surface Mo": [2.35]}, "height_over_the_clean_face's_outermost_heavy_atom_ang": 2.4, "binding_energy_eV": {"r²SCAN": 533.16, "RPBE": 533.01, "PBEsol": 533.1}, "shifts": [{"from": "free MeSO3H's O bonded to S", "eV": {"r²SCAN": -0.65, "RPBE": -0.87, "PBEsol": -0.68}, "initial-state_part_in_r²SCAN_eV": 2.22, "final-state_part_in_r²SCAN_eV": -2.87}], "in_r²SCAN": {"bader_charge_without_and_with_the_hole_e": [-1.35, -0.81], "species'_gain_of_bader_electrons_with_the_hole": 0.47, "correction_for_the_hole's_images_already_included_eV": -0.03}}, {"line": "S 2p3/2", "atom": "S2", "which_is": "S in MeSO3H, bonded to 3 O and C", "atoms_like_it_with_itself": 1, "bond_lengths_ang": {"O": [1.46, 1.46, 1.55], "C": [1.75]}, "height_over_the_clean_face's_outermost_heavy_atom_ang": 3.0, "binding_energy_eV": {"r²SCAN": 169.55, "RPBE": 169.19, "PBEsol": 169.07}, "shifts": [{"from": "free MeSO3H's S bonded to 3 O and C", "eV": {"r²SCAN": -0.68, "RPBE": -0.89, "PBEsol": -0.73}, "initial-state_part_in_r²SCAN_eV": 2.14, "final-state_part_in_r²SCAN_eV": -2.82}], "in_r²SCAN": {"bader_charge_without_and_with_the_hole_e": [3.11, 2.14], "species'_gain_of_bader_electrons_with_the_hole": 0.64, "correction_for_the_hole's_images_already_included_eV": -0.02}}, {"line": "C 1s", "atom": "C3", "which_is": "C in MeSO3H, bonded to 3 H and S", "atoms_like_it_with_itself": 1, "bond_lengths_ang": {"H": [1.09, 1.09, 1.09], "S": [1.75]}, "height_over_the_clean_face's_outermost_heavy_atom_ang": 4.7, "doubt": "With a hole in every cell the work function is under 2 eV, so the species probably draws too many electrons. In one such test, putting the holes twice as far apart cut those by 30%, and the line by 0.11 eV. The hole draws much of an electron from the slab, although it lies over 4 Å above the surface. That state may be weak in a spectrum, whose main line would then lie higher.", "binding_energy_eV": {"r²SCAN": 287.29, "RPBE": 287.09, "PBEsol": 287.09}, "shifts": [{"from": "free MeSO3H's C bonded to 3 H and S", "eV": {"r²SCAN": -0.21, "RPBE": -0.48, "PBEsol": -0.27}, "initial-state_part_in_r²SCAN_eV": 1.66, "final-state_part_in_r²SCAN_eV": -1.87}], "in_r²SCAN": {"bader_charge_without_and_with_the_hole_e": [-0.18, -1.2], "species'_gain_of_bader_electrons_with_the_hole": 0.64, "correction_for_the_hole's_images_already_included_eV": -0.07}}, {"line": "O 1s", "atom": "O4", "which_is": "O in MeSO3H, bonded to H and S", "atoms_like_it_with_itself": 1, "bond_lengths_ang": {"H": [1.04], "S": [1.55]}, "height_over_the_clean_face's_outermost_heavy_atom_ang": 3.1, "binding_energy_eV": {"r²SCAN": 533.88, "RPBE": 533.71, "PBEsol": 533.76}, "shifts": [{"from": "free MeSO3H's O bonded to H and S", "eV": {"r²SCAN": -1.79, "RPBE": -1.96, "PBEsol": -1.75}, "initial-state_part_in_r²SCAN_eV": 1.43, "final-state_part_in_r²SCAN_eV": -3.22}], "in_r²SCAN": {"bader_charge_without_and_with_the_hole_e": [-1.32, -0.85], "species'_gain_of_bader_electrons_with_the_hole": 0.75, "correction_for_the_hole's_images_already_included_eV": -0.02}}, {"line": "Mo 3d5/2", "atom": "Mo5", "which_is": "surface Mo bonded to 10 Mo, and to O of the species", "atoms_like_it_with_itself": 2, "bond_lengths_ang": {"Mo": "2.70 to 3.16", "species O": [2.32]}, "height_over_the_clean_face's_outermost_heavy_atom_ang": 0.1, "binding_energy_eV": {"r²SCAN": 227.81, "RPBE": 227.79, "PBEsol": 227.8}, "shifts": [{"from": "the substrate's own line", "eV": {"r²SCAN": -0.09, "RPBE": -0.11, "PBEsol": -0.1}, "initial-state_part_in_r²SCAN_eV": 0.06, "final-state_part_in_r²SCAN_eV": -0.15}], "in_r²SCAN": {"bader_charge_without_and_with_the_hole_e": [0.14, -0.29], "correction_for_the_hole's_images_already_included_eV": 0.0}}], "agreement_of_the_functionals": {"shifts_whose_sign_they_agree_on": 4, "shifts_whose_sign_they_disagree_on": 0, "other_shifts_within_0.1_eV_of_zero_in_one_or_more": 1, "their_mean_span": "0.19 eV, or 27% of the shifts' mean size"}, "clean_face's_top_atoms'_binding_energies_in_r²SCAN_eV": ["Mo bonded to 10 Mo, 0.0 Å deep: 227.71", "Mo bonded to 14 Mo, 2.1 Å deep: 228.03"], "structure": {"about": "In Å, with z along the outward normal. The atoms with lines are numbered, and the rest of the species and the slab's nearest atoms follow.", "cell_ang": [[10.891, 0.0, 0.0], [-3.63, 10.268, 0.0], [0.0, 0.0, 22.0]], "atoms": ["O1 0.00 0.00 0.00", "S2 0.95 0.95 0.57", "C3 0.50 1.17 2.24", "O4 2.37 0.33 0.72", "Mo5 1.53 2.30 -2.33", "O 1.04 2.26 -0.06", "H 0.52 0.20 2.73", "H -0.51 1.58 2.24", "H 1.21 1.86 2.70", "H 2.92 0.48 -0.14", "Mo -0.28 -0.26 -2.32", "Mo 2.46 -0.29 -2.47", "Mo 0.61 1.02 -4.54", "Mo 2.43 3.58 -4.54", "Mo 4.24 2.30 -2.40", "Mo 0.61 4.89 -2.43", "Mo -1.24 2.33 -2.45", "Mo 3.33 1.03 -4.54", "Mo -0.29 3.58 -4.54", "Mo 3.34 4.88 -2.41", "Mo 5.15 -0.26 -2.39"]}, "run_times": ["the ground state of a slab in VASP, in PBEsol and then RPBE and then r²SCAN (73 atoms): 2,871 s on 16 vCPUs (AMD EPYC).", "a core hole of a slab in VASP, in PBEsol and then RPBE and then r²SCAN, 5 runs (73 atoms): 3,094 to 4,940 s each on 16 vCPUs (AMD EPYC)."]}